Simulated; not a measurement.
{"formula": "MgTe", "space_group": "Fm-3m", "property": "electronic permittivity and Born charges", "method": {"name": "HSE06 perturbation theory, with the ions held, on the structure from r²SCAN+rVV10", "program": "dft", "known_error": "In our tests of HSE06 on 19 crystals without moments, the electronic permittivity was typically 2% from the measured one, and at worst 35% too low."}, "notes": ["The indices and the reflectance, at normal incidence, hold well below the gap and above the vibrations, and the polarisability is by Clausius and Mossotti's relation.", "The structure's stability wasn't tested in HSE06.", "The values leave out spin–orbit coupling.", "The remaining notes are on the crystal's structure and ground state.", "Without spin–orbit coupling, a narrow gap in r²SCAN+rVV10 of a compound of Sb, Te, Hg or Tl can be too wide as well as too narrow.", "With spin–orbit coupling a gap in r²SCAN+rVV10 is usually too narrow, so it needn't be nearer the real one than the gap without."], "caution": "Some of these results are doubtful; see the notes after them.", "structure": {"cell": {"a": 5.926}, "sites": [["Mg", "4a", 0, 0, 0], ["Te", "4b", 0.5, 0.5, 0.5]], "relaxed_in": "r²SCAN+rVV10", "starting_structure": "a calculated one from the Materials Project"}, "values": {"electronic_permittivity": 7.69, "refractive_index": 2.77, "principal_refractive_indices": [2.773, 2.773, 2.773], "birefringence": 0.0, "reflectance_below_the_gap": 0.221, "electronic_polarisability_Å3_per_formula_unit": 8.57, "electronic_permittivity_tensor": [[7.69, 0, 0], [0, 7.69, 0], [0, 0, 7.69]], "born_charges_e": [{"site": "Mg", "mean": 2.7}, {"site": "Te", "mean": -2.7}]}, "ground_state": {"method": "r²SCAN+rVV10", "program": "dft", "energy_above_hull_meV_per_atom": 36, "magnetic_order": "none"}, "notes_on_the_results": {"notes": ["Where the gap without exact exchange is narrow or closed, as it is here, HSE06's electronic permittivity can be far off.", "The remaining notes are on the crystal's structure and ground state.", "The crystal lies 36 meV per atom above another structure of this formula, a measured one (COD 1538744) in space group P6_3mc."]}, "run_times": {"this_property": ["HSE06 single point (2 atoms, 5×5×5 k-mesh): 6 s on 16 vCPUs (Intel Xeon).", "HSE06 DFPT permittivity and Born charges with their ground state (2 atoms, 5×5×5 k-mesh, 6×6×6 k-mesh for the field's response in a reduced basis, 10×10×10 k-mesh for the sum of the electric susceptibility, 3×3×3 k-mesh for the exact exchange in that response): 42 s on 16 vCPUs (Intel Xeon).", "Together these used 13 vCPU-minutes."]}}